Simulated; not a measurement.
{"formula": "La2Cr3Si4", "space_group": "P2_1/c", "property": "relaxed structure and formation energy", "method": {"name": "r²SCAN", "program": "dft", "known_error": "On magnetic metals in our tests, it missed measured formation enthalpies by 0.08 eV per atom and volumes by 2% on average. Its competing phases and elements may have used any of our builds. Put on one zero, their energies agreed within 0.13 meV per atom in nine of ten, but about one magnetic run in fifty ended in another state."}, "notes": ["The hull is built from a list of measured and predicted phases of these elements, in the same method. Most of those were relaxed by a learned potential and then loosely by DFT, which in a few left the potential's cell as it was.", "In our tests the cohesive energies of 22 transition metals missed by 0.4 eV per atom on average, and a compound carries its elements' errors in proportion.", "The states at the Fermi level are averaged over about 0.1 eV.", "A label such as Cr1 counts that element's sites, in the structure's order.", "Our list of phases has no other structure of this formula, so none was compared.", "r²SCAN puts the magnetic metals Cr, Fe and Co too low in energy beside many of their compounds, so one that has been made can seem unstable, most of all where that element is among its competing phases. In our tests, the formation energies of CoSb, Co₂P, Zr₂Co, HfCo₂, FeGe, FeSi and Cr₃Si lay about 0.1 to 0.2 eV per atom above measured ones, but those of Pt's alloys with Cr or Fe (CrPt₃, FePt, FePt₃ and Fe₃Pt) lay about as far below.", "r²SCAN can give a metal moments that are too large, or that the real one lacks, and can choose the wrong order.", "r²SCAN's large moments on Cr made several metals' volumes over 5% too large in our tests."], "caution": "Some of these results are doubtful; see the notes after them.", "structure": {"cell": {"a": 7.992, "b": 6.467, "c": 8.07, "beta": 118.86}, "sites": [["La", "4e", 0.329, 0.1895, 0.4795], ["Cr", "2a", 0, 0, 0], ["Cr", "4e", 0.1723, 0.6709, 0.2636], ["Si", "4e", -0.004, 0.644, 0.9036], ["Si", "4e", 0.3358, 0.658, 0.6088]], "relaxed_in": "r²SCAN", "before_relaxation": {"source": "a guess, made by putting other elements into a known structure and scaling its cell", "space_group": "P2_1/c", "cell": {"a": 6.895, "b": 6.962, "c": 6.784, "beta": 108.84}, "sites": [["La", "4e", 0.3089, 0.17, 0.4374], ["Cr", "2a", 0, 0, 0], ["Cr", "4e", 0.2497, 0.6621, 0.2515], ["Si", "4e", 0.0057, 0.6312, 0.8729], ["Si", "4e", 0.4093, 0.5456, 0.6308]]}}, "values": {"formation_energy_eV_per_atom": -0.351, "energy_above_hull_meV_per_atom": 209, "cohesive_energy_eV_per_atom": 4.46, "band_gap_eV": 0.0, "states_at_fermi_level_per_eV_per_atom": 0.38, "unenhanced_sommerfeld_coefficient_mJ_per_K2_per_mol_of_atoms": 0.9, "density_g_per_cm3": 4.97, "volume_Å3_per_atom": 20.29, "magnetic_order": "antiferromagnetic", "kind_of_order_is_decided_in_this_method": false, "net_moment_μB_per_formula_unit": 0.0, "dimensions_of_bonding": 3, "is_polar": false, "nearest_neighbours_Å": {"Si–Si": 2.41, "Cr–Si": 2.43, "La–Si": 3.11}, "neighbours": {"La": "8 Si at 3.11 to 3.76 Å, 6 Cr at 3.38 to 3.71 Å and 1 La at 3.57 Å", "Cr1": "4 Si (2 at 2.43 and 2 at 2.60 Å), 4 Cr (2 at 2.85 and 2 at 3.05 Å) and 2 La at 3.38 Å", "Cr2": "5 Si at 2.44 to 2.55 Å, 2 Cr at 2.85 and 3.05 Å and 4 La at 3.49 to 3.71 Å", "Si1": "2 Si at 2.41 and 2.72 Å, 4 Cr at 2.43 to 2.55 Å and 3 La (1 at 3.12, 1 at 3.18 and 1 at 3.25 Å)", "Si2": "3 Cr (1 at 2.44, 1 at 2.46 and 1 at 2.60 Å), 1 Si at 2.72 Å and 5 La at 3.11 to 3.76 Å"}, "lowest_mixture_of_other_formulas": [{"formula": "LaCr2Si2", "space_group": "I4/mmm", "share_of_atoms": 0.556, "formation_energy_eV_per_atom": -0.53, "structure_is_by_analogy": true}, {"formula": "LaCrSi2", "space_group": "Cmcm", "share_of_atoms": 0.444, "formation_energy_eV_per_atom": -0.598, "structure_is_by_analogy": true}], "energy_above_that_mixture_meV_per_atom": 209}, "notes_on_the_results": {"notes": ["DFT reaches this structure both by itself and after a learned potential has taken the relaxation's first steps. No distortion of lower symmetry was looked for, except any that an order of spins or orbitals brings, so the crystal may be unstable against one.", "The crystal's relaxation moved far from the starting structure.", "The formation energy is relative to double hcp La, antiferromagnetic bcc Cr and diamond Si.", "The magnetic order is undecided, since the lowest states are too close to rank with confidence."]}, "run_times": {"relaxation_and_ground_state": ["The learned potential PET-OMat, first guess at the structure, which DFT may not use (18 atoms): 9 s on 4 vCPUs (Intel Xeon).", "r²SCAN single point, 2 runs (18 atoms, 36 k-points, spin-polarised): 17 to 23 s each on 4 vCPUs (AMD EPYC).", "r²SCAN single point, 37 runs: from 8 s (18 atoms, 120 k-points, light settings) to 48 s (18 atoms, 240 k-points, spin-polarised) on 16 vCPUs (AMD EPYC), summing to 14 min.", "r²SCAN relaxation, 8 runs (spin-polarised): from 14 s (18 atoms, 48 k-points, 2 steps) to 96 s (18 atoms, 150 k-points, 14 steps) on 16 vCPUs (AMD EPYC), summing to 6.9 min.", "r²SCAN single point with band energies (36 atoms, 128 k-points, bands at 120 k-points, spin-polarised): 3.4 min on 16 vCPUs (AMD EPYC).", "Together these used 6.4 vCPU-hours."]}}